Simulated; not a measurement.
{"formula": "Hf3Nb2In3", "space_group": "Immm", "property": "plasma frequency and Fermi velocity", "method": {"name": "r²SCAN", "program": "The DFT code and BoltzTraP2 26.3.1", "known_error": "In our tests on 28 metals, its plasma frequencies missed the measured ones by 13% in the median and were mostly too high, most of all in the magnets Fe and FeSn, at 1.7 and 2.6 times the measured."}, "notes": ["BoltzTraP2 interpolated the bands from 554 irreducible k-points. The sums over the Fermi surface are at 300 K, without spin–orbit coupling. The plasma frequency is Drude's, unscreened. All electrons are taken to have one mean free path λ, which isn't calculated. Correlations that make electrons heavier are left out."], "caution": "The crystal's structure or ground state is in some doubt; see the notes after the results.", "values": {"plasma_frequency_eV": 2.65, "rms_fermi_velocity_1e5_m_per_s": 2.85, "resistivity_times_mean_free_path_1e-16_ohm_m2": 21.5, "lowest_plasma_frequency_eV": 2.47, "highest_plasma_frequency_eV": 2.86, "resistivity_times_mean_free_path_along_best_axis_1e-16_ohm_m2": 18.5, "resistivity_times_mean_free_path_along_worst_axis_1e-16_ohm_m2": 24.7}, "structure": {"cell": {"a": 3.972, "b": 4.453, "c": 18.614}, "sites": [["Hf", "2a", 0, 0, 0], ["Hf", "4j", 0.5, 0, 0.3743], ["Nb", "4i", 0, 0, 0.2521], ["In", "2c", 0.5, 0.5, 0], ["In", "4j", 0.5, 0, 0.1333]], "relaxed_in": "r²SCAN", "starting_structure": "a calculated one from the Alexandria database"}, "ground_state": {"method": "r²SCAN", "program": "dft", "energy_above_hull_meV_per_atom": 43, "magnetic_order": "none"}, "notes_on_the_results": {"notes": ["The plasma frequency is 2.86 eV along b, 2.61 along a and 2.47 along c, with a root mean square of 2.65. On their own k-mesh, these sums have 0.68 states per eV and atom at the Fermi level.", "The resistivity times λ is 18.5 × 10⁻¹⁶ Ω m² along b, 22.2 along a and 24.7 along c, with a harmonic mean of 21.5.", "The remaining notes are on the crystal's structure and ground state.", "Another structure of this formula, one built by analogy with a form of Hf₃Nb₂Ga₃, in space group P6_3/mcm, lies 15 meV per atom below the crystal."]}, "run_times": {"this_property": ["r²SCAN single point with band energies (8 atoms, 320 k-points, bands at 93 k-points): 27 s on 4 vCPUs (AMD EPYC).", "r²SCAN single point with band energies, 4 runs (8 atoms, 320 k-points): from 15 s (bands at 214 k-points) to 23 s (bands at 554 k-points) on 16 vCPUs, summing to 73 s.", "BoltzTraP2, band interpolation and Boltzmann transport, 3 runs (8 atoms, 6 bands): from 3 s (93 irreducible k-points) to 5 s (554 irreducible k-points) on 4 vCPUs (Intel Xeon), summing to 11 s.", "Together these used 22 vCPU-minutes."]}}